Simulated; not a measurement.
{"formula": "WSi2", "space_group": "I4/mmm", "property": "the elastic constants, and the bulk, shear and Young's moduli", "method": {"name": "small strains, starting from the crystal as relaxed in RPBE", "program": "our DFT code", "run_in": "RPBE", "as_run": ["Our DFT code strained the relaxed crystal, in RPBE."], "in_general": "The cell is strained slightly along each independent direction, its atoms are relaxed, and the elastic constants are read from the stresses, in the ground state's own method and magnetic order. The moduli are Hill's means for a dense polycrystal at 0 K. They say how a perfect crystal gives at first, and nothing of when it yields or breaks. Our DFT code, VASP or ABINIT gives the forces and stresses, and our own scripts fit the constants to them. Outside our DFT code they also relax the atoms, and they correct VASP's stress for its cutoff."}, "notes": ["Our DFT code strained the relaxed crystal, in RPBE."], "values": {"bulk_modulus_in_GPa": 213, "shear_modulus_in_GPa": 185, "Young's_modulus_in_GPa": 431}, "structure": {"cell": {"a": 3.243, "c": 7.897}, "sites": [["W", "2a", 0, 0, 0], ["Si", "4e", 0, 0, 0.3346]], "relaxed_in": "RPBE", "starting_structure": "a measured one from the Crystallography Open Database"}, "notes_on_the_results": {"notes": ["Elastic constants in GPa (atoms relaxed under strains of about 2%, x along a and y in the plane of a and b): C₁₁ = 409, C₁₂ = 112, C₁₃ = 90.1, C₃₃ = 518, C₄₄ = 195, C₆₆ = 195.", "A polycrystal, by Hill's mean: bulk modulus 213 GPa, shear modulus 185 GPa, Young's modulus 431 GPa, Poisson's ratio 0.16."]}, "run_times": {"this_calculation": ["Our DFT code, RPBE relaxation in a fixed cell for the elastic constants, 4 runs (3 atoms, 23×23×23 k-mesh, 3 steps): 7 to 21 s each on 16 vCPUs, summing to 57 s."]}}